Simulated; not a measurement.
{"formula": "MgCdO2", "space_group": "R-3m", "property": "point defect", "of": {"defect": "F on O's site"}, "method": {"name": "HSE06 supercell at one k-point, with the atoms held where r²SCAN left them after a search in PBEsol, and corrected for its size", "program": "VASP 6.6.1, with our DFT code for the band gap and the permittivities, and pydefect 0.10.1 for the correction"}, "notes": ["Charges from +1 to −1 were calculated, in a supercell of 72 atoms whose images lie 9.5 Å apart. There, at one mean-value k-point, away from Γ, VASP relaxed eleven defect structures with PBEsol, and then, with r²SCAN, the best at each charge that the defect held. A relaxation stops, often at its first step in the second functional, once it is predicted to gain under 4 meV more in the first or 8 meV in the second, and that gain is counted. One that runs out of steps may have up to 50 meV left. The size correction (after Kumagai and Oba) uses a static permittivity of 13.5 to 14.9 by axis.", "Only the nearest neighbours are listed, so longer bonds may be left out.", "The remaining notes are on the crystal's structure and ground state.", "The gap of an oxide of Zn, Cd, In or tetravalent Sn in r²SCAN is often half the real one."], "caution": "Some of these results are doubtful; see the notes after them.", "structure": {"cell": {"a": 3.139, "c": 15.717}, "sites": [["Mg", "3a", 0, 0, 0], ["Cd", "3b", 0, 0, 0.5], ["O", "6c", 0, 0, 0.2604]], "relaxed_in": "r²SCAN", "starting_structure": "a calculated one from the Open Quantum Materials Database"}, "values": {"host_band_gap_eV": 2.93, "stable_charges": [1, 0], "transition_levels": [{"charges": "+1/0", "above_valence_band_eV": 2.92, "below_conduction_band_eV": 0.02, "kind": "shallow donor"}]}, "ground_state": {"method": "r²SCAN", "program": "our DFT code", "energy_above_hull_meV_per_atom": 59, "magnetic_order": "none"}, "notes_on_the_results": {"notes": ["VASP then ran HSE06 on two of the defect's structures and on the perfect cell, with the atoms held. Those are the states that were stable in r²SCAN or might become so, and the hybrid hasn't tested any other charge. The valence-band top is the perfect cell's highest level, moved by r²SCAN's step from its k-point to the true top, and the gap of 2.9 eV is HSE06's by our DFT code.", "As the Fermi level rises through the gap, the defect's charge goes from +1 to 0. (+1/0) is shallow: no deeper state of its electron was found, and a hydrogen-like model with a calculated band mass of 0.26 free-electron masses binds it by roughly 0.017 eV. No negative state was found to be stable in the gap.", "Counting from the valence-band top, the study from r²SCAN's energies, in the same gap, has (+1/0) shallow, about 0.017 eV from the conduction-band bottom by a hydrogen-like model.", "At a charge of +1, it has 3 Mg at 2.17 Å and 3 Cd at 2.52 Å, where O had 3 Mg at 2.14 Å and 3 Cd at 2.34 Å.", "In HSE06 some of the charge is in a band at a charge of 0, so that state is left out.", "At a charge of −1 the extra electrons spread widely from each of the search's usual starting structures that settled in PBEsol, whose conduction band lies too low. So four distorted starting structures were relaxed again at a k-point where that band lies 1.01 eV higher. The lowest structure that kept those electrons localised was relaxed in r²SCAN at the usual k-point, and kept them there too.", "These further numbers aren't settled. A state at a charge of 0 isn't counted, since some of the charge is in a band. If it is counted, then by HSE06's own states, at +1 and 0, (+1/0) lies 0.48 eV inside the conduction band. The energy of so spread an electron depends on the cell. At its one k-point, the perfect crystal's lowest empty level lies 0.84 eV above the conduction-band bottom, and the electron gains up to 0.16 eV by exchange with itself.", "A shallow level's depth isn't the hybrid's own, since the model takes its mass and permittivity from the study in r²SCAN. HSE06 often makes so wide a gap too narrow, by a few tenths of an eV or, in the widest, by over 2 eV, so levels may lie further from one edge or both than is given, and one just inside the true gap may be missed."], "on_the_method": {"known_error": "Twenty donors' levels were 0.13 eV from measured ones on average, but the eight deeper than 0.1 eV were 0.3 off and the worst 1.2."}}, "run_times": {"this_property": ["Our DFT code, r²SCAN single point (4 atoms, 256 k-points): 2 s on 4 vCPUs (Intel Xeon 6975P-C).", "Our DFT code, HSE06 single point with band energies (4 atoms, 256 k-points, bands at 2 k-points): 16 s on 16 vCPUs (AMD EPYC).", "Our DFT code, r²SCAN single point with band energies (4 atoms, 500 k-points, bands at 4 k-points): 9 s on 4 vCPUs (Intel Xeon Platinum 8124M).", "Our DFT code, r²SCAN DFPT Γ-point phonons, permittivity and Born charges with their ground state (4 atoms, 432 k-points, further k-points of its own for the field's response): 20 s on 4 vCPUs (Intel Xeon 6975P-C).", "pydefect, finite-size charge corrections, 12 runs: 2 to 3 s each on 4 vCPUs, summing to 30 s.", "Its runs, timed or not, include those on the perfect crystal, and the semilocal search for the defect's structures."]}}